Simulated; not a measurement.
{"formula": "Ba4Rh3Cu", "space_group": "Pmm2", "property": "electric field gradients and quadrupole couplings", "method": {"name": "r²SCAN", "program": "dft", "known_error": "In our tests on 74 crystals, none a known magnet or with a U, 83 quadrupole couplings lay typically 10% from the measured ones, but small ones can be far off, and in four salts with nearly degenerate d orbitals Fe's Mössbauer splittings were mostly 1.6 to 3 times too large."}, "notes": ["The gradients are for atoms at rest. Vzz is the tensor's principal value of largest size. A coupling is the size of eQVzz/h, for the isotope's tabulated quadrupole moment Q (Stone, IAEA, INDC(NDS)-0833, 2021). A site's number counts its element's sites in the structure's order.", "The gradients are those of the magnetic state, whose order, uneven filling of the orbitals or slight distortion can give a site a gradient or an asymmetry that the structure's symmetry forbids. Where it makes a site's atoms differ, the largest is given. An NQR line leaves out the hyperfine field of that order, which would split it."], "caution": "Some of these results are doubtful; see the notes after them.", "values": {"sites": {"Ba1": {"Vzz_1e21_V_per_m2": 4.96, "asymmetry": 0.74, "isotope": "137Ba", "quadrupole_coupling_size_MHz": 28.3, "highest_NQR_line_MHz": 15.4}, "Ba2": {"Vzz_1e21_V_per_m2": 2.57, "asymmetry": 0.91, "isotope": "137Ba", "quadrupole_coupling_size_MHz": 14.7, "highest_NQR_line_MHz": 8.29}, "Ba3": {"Vzz_1e21_V_per_m2": 7.04, "asymmetry": 0.83, "isotope": "137Ba", "quadrupole_coupling_size_MHz": 40.2, "highest_NQR_line_MHz": 22.3}, "Ba4": {"Vzz_1e21_V_per_m2": -3.96, "asymmetry": 0.22, "isotope": "137Ba", "quadrupole_coupling_size_MHz": 22.6, "highest_NQR_line_MHz": 11.4}, "Rh1": {"Vzz_1e21_V_per_m2": 3.7, "asymmetry": 0.13}, "Rh2": {"Vzz_1e21_V_per_m2": -5.95, "asymmetry": 0.96}, "Rh3": {"Vzz_1e21_V_per_m2": 2.36, "asymmetry": 0.05}, "Cu": {"Vzz_1e21_V_per_m2": -4.75, "asymmetry": 0.26, "Vzz_axis": "along a", "isotope": "63Cu", "quadrupole_coupling_size_MHz": 25.2, "highest_NQR_line_MHz": 12.8}}}, "structure": {"cell": {"a": 4.664, "b": 4.797, "c": 10.805}, "sites": [["Ba", "1a", 0, 0, 0], ["Ba", "1b", 0, 0.5, 0.4932], ["Ba", "1c", 0.5, 0, 0.292], ["Ba", "1d", 0.5, 0.5, 0.7809], ["Rh", "1a", 0, 0, 0.6749], ["Rh", "1b", 0, 0.5, 0.1724], ["Rh", "1c", 0.5, 0, 0.6005], ["Cu", "1d", 0.5, 0.5, 0.1005]], "relaxed_in": "r²SCAN", "starting_structure": "a calculated one from the Alexandria database"}, "ground_state": {"method": "r²SCAN", "program": "dft", "energy_above_hull_meV_per_atom": 29, "magnetic_order": "ferromagnetic", "kind_of_order_is_decided_in_this_method": false}, "notes_on_the_results": {"notes": ["By Löwdin's projections, Cu's d orbitals hold 9.73 electrons, and dxy + dx²−y² − (dxz + dyz)/2 − dz² is +0.06, with z along the axis of Vzz. These counts move charge from anions to cations, so they compare only between sites with like neighbours, and to about 0.03 electron. A positive imbalance makes Vzz more positive, but uneven p orbitals, which aren't counted, often outweigh it.", "At Ba1, Ba2, Ba3, Ba4, Rh1, Rh2 and Rh3, a coarser mesh of k-points may change the gradient by up to a quarter, or by 0.04 × 10²¹ V/m² where it is small.", "Where the asymmetry is near 1, Vzz's sign and axis say little.", "The remaining notes are on the crystal's structure and ground state.", "The magnetic order is undecided, since the lowest states are too close to rank with confidence. DFT often gives a metal weak moments that the real one lacks, so this one's may not be real."]}, "run_times": {"this_property": ["r²SCAN single point with electric field gradients, 2 runs (8 atoms, spin-polarised): 67 s (770 k-points) and 3.0 min (1,690 k-points) on 16 vCPUs (AMD EPYC).", "r²SCAN single point (8 atoms, 432 k-points, spin-polarised): 85 s on 16 vCPUs (AMD EPYC).", "Together these used 88 vCPU-minutes."]}}